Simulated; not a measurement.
{"material": "amorphous SiO₂/largely crystalline HfO₂ with an oxide layer of 50% Gd and 50% Yb", "family": "dipole layers between amorphous silica and largely crystalline hafnia", "design": {"dopant": "Gd", "codopant": "Yb", "share": 50}, "added_cations_1e14_per_cm2": {"Gd": 3.63, "Yb": 3.63}, "method": "Learned potentials made this structure. NEP89 quenched the two films, and PET-MAD relaxed them, and then, with every mass set to 25 u, melted the middle of the stack at 5000 K, held it at 3200 K for 4.5 ps, cooled it to 1400 K in 9 ps and then to 100 K, and relaxed it. r²SCAN in VASP at 420 eV (PAW, Γ point, dipole correction) then relaxed it for up to 12 steps, towards 0.12 eV/Å. Atoms tagged 0 stayed where the potentials put them, and those tagged 2 moved as one body. A threshold shift is the vacuum step of a blank, which is the same stack with a layer of HfO₂, less this stack's. The learned potential is poor for open 4f shells, so it melted Y in place of Gd, and only the DFT relaxation tells the two apart. There Gd is trivalent, with its 4f electrons held in the core, so their levels are left out of the gap. The learned potential is poor for open 4f shells, so it melted Lu in place of Yb, and only the DFT relaxation tells the two apart. There Yb is trivalent, with its 4f electrons held in the core, so their levels are left out of the gap. Our DFT code has no PAW file of Eu, Gd or Yb with 4f in the core, so VASP calculated these cells. The undoped ones are our DFT code's.", "check_against_measurements": "This method missed its check: for six elements, differences between mean shifts were 0.32 V off, where 0.25 was allowed and predicting no change gives 0.44. That supports a large change's direction, and not its size. The other quantities are unchecked. Measured with Gd alone, in other stacks: about −0.35 V from a cap of unknown dose, though +0.11 V without the gate's silicon overlayer (Caraveo-Frescas et al., Applied Physics Letters, 2012). No measured shift was compared for Yb.", "limits": "There is no silicon channel, gate metal or fixed charge, and the layer was put at the interface by hand. The potentials have no explicit long-range electrostatics. PET-MAD's energies favour large dipoles more than r²SCAN's do, so it probably exaggerates differences between layers. The slab's free faces can set its gap. The melt's height is fixed by an assumed volume for each oxide, which the added thickness mostly repeats.", "note": "This is one small glass. Its step scatters from glass to glass by 0.6 to 1.2 V, depending on the layer, so only the mean of many is a prediction. A state's shares are of its weight inside VASP's PAW spheres, and another division would give other shares.", "zero_of_the_shifts": "The blank only adds HfO₂ to HfO₂, which should shift nothing, yet its vacuum step lies 0.26 ± 0.05 V from that of the stack with no layer, for an unknown cause. So the zero of these shifts is unsure by about that much, and those from the blank were mostly more negative than the measured ones.", "threshold_shift_of_all_cells_V": {"mean": -0.424, "standard_error": 0.083, "cells": 128, "mean_from_the_stack_with_no_layer": -0.159}, "r2SCAN": {"vacuum_step_hafnia_less_silica_eV": -0.985, "slab_gap_eV": 4.145, "highest_filled_state_shares": {"O": 0.86, "Si": 0.0, "Hf": 0.01, "Gd": 0.02, "Yb": 0.11}, "lowest_empty_state_shares": {"O": 0.22, "Si": 0.02, "Hf": 0.33, "Gd": 0.39, "Yb": 0.04}, "threshold_shift_V": -0.692, "largest_force_left_eV_per_angstrom": 0.207, "dopants": {"Gd": {"effective_coordination_number": 4.99, "oxygen_bond_angstrom": 2.254, "share_of_its_oxygens_on_Si": 0.47, "share_of_its_oxygens_on_Hf": 0.41}, "Yb": {"effective_coordination_number": 5.65, "oxygen_bond_angstrom": 2.223, "share_of_its_oxygens_on_Si": 0.32, "share_of_its_oxygens_on_Hf": 0.58}}, "Si_O_Si_bridges": 43, "oxygens_on_one_Si": 10, "O_O_bonds": 0}, "structure_from_the_learned_potentials": {"cell_angstrom": [10.5, 10.5, 29.0], "elements": "O O O O Si O O Si Si Si O O Si O O O O Si Si O O O O O Si Si O Si O O O O O Si Si Si O Si Si Si Si O O O O O O Si O O O O O O O O O O Si Si Si O O Si O O Si O O O Si O O O Hf O O Hf O O O Hf O O Hf O Hf Hf O O O O Hf Hf Hf O O O Hf Hf O O O O O O O Hf Hf Hf Hf O O Hf Hf O O O O Hf O O Hf Hf O Hf O Hf O O O Hf O O O O O O Hf O O O O O Gd Yb O O Yb Yb O O O O Gd O O Gd Yb O Gd O O O", "tags": "01001011111001110110111010011010100000000111001001101010000100000110111021211212122221222112111221122222221111111222111112112112121212122222121111111111111111111111", "positions_angstrom": [[6.782, 2.084, 7.352], [8.647, 8.892, 10.662], [2.41, 1.189, 8.149], [6.141, 0.869, 5.112], [2.467, 7.051, 11.527], [6.708, 7.78, 6.381], [7.717, 6.806, 18.196], [0.934, 2.916, 11.232], [0.225, 5.575, 9.641], [8.691, 10.361, 11.413], [2.325, 3.285, 12.05], [4.824, 8.987, 5.233], [7.979, 6.825, 6.799], [1.664, 4.061, 14.494], [4.057, 7.557, 11.161], [1.481, 6.492, 10.296], [10.348, 5.186, 8.034], [2.277, 0.6, 9.623], [8.315, 7.536, 9.779], [9.706, 1.882, 7.755], [1.215, 1.481, 10.458], [5.567, 9.263, 16.743], [9.373, 6.345, 10.209], [5.014, 4.557, 7.549], [4.693, 2.111, 10.244], [10.426, 5.354, 6.419], [1.465, 5.712, 5.967], [2.717, 4.336, 13.28], [2.022, 9.512, 9.28], [2.702, 5.34, 8.244], [0.543, 4.088, 10.183], [10.083, 3.88, 5.862], [10.208, 2.803, 12.239], [9.359, 0.531, 8.589], [7.016, 2.098, 5.739], [4.957, 0.007, 5.84], [5.346, 5.989, 5.291], [6.513, 0.741, 8.209], [1.21, 9.049, 7.872], [5.143, 7.518, 5.9], [9.977, 2.309, 6.208], [6.734, 7.34, 10.145], [9.592, 10.253, 12.759], [2.637, 5.824, 12.606], [9.336, 6.486, 5.923], [7.905, 10.429, 8.228], [3.624, 0.839, 10.545], [2.366, 6.455, 7.118], [0.948, 1.643, 5.873], [7.263, 0.484, 12.005], [5.91, 1.274, 9.571], [7.331, 5.355, 6.988], [1.892, 8.381, 12.196], [8.602, 1.874, 5.399], [3.957, 3.324, 9.48], [1.222, 7.476, 7.663], [6.362, 3.542, 5.339], [3.753, 7.246, 6.764], [2.174, 0.802, 6.553], [5.491, 6.715, 11.034], [5.979, 4.816, 6.269], [10.334, 9.829, 8.148], [5.356, 10.391, 7.438], [4.13, 4.898, 8.866], [1.809, 9.721, 6.525], [6.038, 6.187, 12.426], [6.207, 1.633, 12.631], [3.577, 0.885, 5.733], [9.233, 0.813, 10.194], [4.946, 5.59, 9.997], [10.365, 0.15, 14.171], [8.545, 7.534, 8.118], [7.601, 5.56, 22.061], [9.319, 4.148, 20.03], [2.35, 6.68, 22.358], [2.262, 6.885, 20.115], [9.582, 1.419, 14.93], [9.352, 1.428, 22.359], [7.443, 9.742, 18.637], [7.599, 8.087, 21.869], [9.379, 9.375, 20.144], [4.1, 4.096, 23.458], [4.091, 2.839, 21.875], [5.85, 8.052, 23.821], [2.349, 1.431, 22.359], [5.828, 4.195, 19.584], [5.852, 6.678, 22.353], [4.099, 9.345, 23.456], [2.352, 5.246, 23.888], [9.285, 1.649, 20.25], [0.601, 1.548, 18.363], [0.597, 8.086, 21.872], [7.677, 8.076, 19.737], [2.34, 0.316, 18.569], [4.081, 3.063, 19.578], [5.853, 5.244, 23.881], [0.598, 2.837, 21.877], [3.886, 4.261, 17.714], [5.829, 0.394, 18.054], [5.851, 1.429, 22.358], [9.351, 2.801, 23.829], [2.347, 8.053, 23.827], [5.85, 10.493, 23.884], [2.351, 10.495, 23.885], [4.099, 0.314, 22.066], [7.599, 2.836, 21.874], [2.614, 9.538, 16.888], [0.982, 8.459, 16.515], [7.527, 3.04, 19.66], [0.657, 3.086, 19.718], [4.159, 7.874, 16.144], [0.354, 9.605, 18.119], [5.947, 3.966, 16.103], [0.6, 9.342, 23.456], [7.601, 9.341, 23.454], [9.351, 10.491, 23.886], [4.205, 8.932, 14.409], [3.888, 1.666, 17.967], [5.521, 6.514, 15.666], [9.302, 0.356, 18.768], [9.38, 6.83, 20.202], [7.601, 0.312, 22.067], [3.968, 8.125, 19.796], [9.335, 5.503, 18.54], [9.349, 8.05, 23.824], [0.529, 8.221, 19.781], [7.789, 1.64, 18.059], [7.602, 4.095, 23.454], [5.876, 1.645, 19.987], [9.349, 5.244, 23.883], [5.84, 7.332, 20.228], [0.601, 4.093, 23.461], [7.898, 4.213, 17.899], [5.849, 2.804, 23.826], [8.459, 4.387, 14.788], [0.601, 0.31, 22.066], [0.602, 5.559, 22.068], [2.349, 2.803, 23.831], [9.352, 6.678, 22.354], [4.092, 8.089, 21.872], [5.864, 1.248, 16.145], [4.099, 5.562, 22.066], [1.419, 0.499, 13.882], [2.176, 9.384, 19.954], [6.03, 10.007, 14.772], [6.247, 4.986, 14.14], [2.286, 6.983, 16.152], [10.31, 9.327, 15.165], [10.191, 3.374, 14.163], [2.285, 5.644, 18.17], [4.407, 9.901, 19.074], [4.167, 7.014, 18.115], [2.39, 4.156, 19.842], [4.181, 4.053, 13.964], [7.689, 2.711, 15.986], [5.455, 2.616, 11.574], [5.01, 0.685, 13.247], [3.035, 10.024, 12.874], [5.93, 5.468, 17.676], [6.854, 2.508, 13.796], [4.146, 2.93, 15.968], [0.484, 4.404, 18.078], [2.424, 1.652, 20.2], [0.347, 7.076, 18.014]]}, "structure_after_r2SCAN": {"cell_angstrom": [10.5, 10.5, 29.0], "elements": "O O O O Si O O Si Si Si O O Si O O O O Si Si O O O O O Si Si O Si O O O O O Si Si Si O Si Si Si Si O O O O O O Si O O O O O O O O O O Si Si Si O O Si O O Si O O O Si O O O Hf O O Hf O O O Hf O O Hf O Hf Hf O O O O Hf Hf Hf O O O Hf Hf O O O O O O O Hf Hf Hf Hf O O Hf Hf O O O O Hf O O Hf Hf O Hf O Hf O O O Hf O O O O O O Hf O O O O O Gd Yb O O Yb Yb O O O O Gd O O Gd Yb O Gd O O O", "tags": "01001011111001110110111010011010100000000111001001101010000100000110111021211212122221222112111221122222221111111222111112112112121212122222121111111111111111111111", "positions_angstrom": [[6.782, 2.084, 7.352], [8.64, 8.852, 10.617], [2.41, 1.189, 8.149], [6.141, 0.869, 5.112], [2.378, 6.935, 11.522], [6.708, 7.78, 6.381], [7.639, 6.366, 17.714], [0.897, 2.856, 11.243], [0.129, 5.493, 9.661], [8.658, 10.314, 11.354], [2.378, 3.23, 11.86], [4.824, 8.987, 5.233], [7.979, 6.825, 6.799], [2.042, 3.696, 14.468], [3.959, 7.508, 11.149], [1.409, 6.368, 10.29], [10.348, 5.186, 8.034], [2.242, 0.59, 9.608], [8.265, 7.505, 9.761], [9.706, 1.882, 7.755], [1.147, 1.418, 10.446], [5.428, 8.878, 16.349], [9.27, 6.274, 10.202], [5.014, 4.557, 7.549], [4.655, 2.093, 10.202], [10.426, 5.354, 6.419], [1.465, 5.712, 5.967], [2.856, 4.187, 13.115], [2.027, 9.496, 9.279], [2.702, 5.34, 8.244], [0.363, 3.989, 10.209], [10.083, 3.88, 5.862], [10.352, 2.74, 12.434], [9.359, 0.531, 8.589], [7.016, 2.098, 5.739], [4.957, 0.007, 5.84], [5.346, 5.989, 5.291], [6.513, 0.741, 8.209], [1.21, 9.049, 7.872], [5.143, 7.518, 5.9], [9.977, 2.309, 6.208], [6.663, 7.372, 10.095], [9.622, 10.247, 12.63], [2.589, 5.707, 12.587], [9.336, 6.486, 5.923], [7.905, 10.429, 8.228], [3.589, 0.827, 10.519], [2.366, 6.455, 7.118], [0.948, 1.643, 5.873], [7.191, 0.315, 11.974], [5.872, 1.234, 9.558], [7.331, 5.355, 6.988], [1.734, 8.227, 12.19], [8.602, 1.874, 5.399], [3.949, 3.311, 9.435], [1.222, 7.476, 7.663], [6.362, 3.542, 5.339], [3.753, 7.246, 6.764], [2.174, 0.802, 6.553], [5.442, 6.73, 11.017], [5.979, 4.816, 6.269], [10.334, 9.829, 8.148], [5.356, 10.391, 7.438], [4.13, 4.898, 8.866], [1.809, 9.721, 6.525], [6.055, 6.244, 12.397], [6.188, 1.553, 12.548], [3.577, 0.885, 5.733], [9.176, 0.825, 10.182], [4.93, 5.559, 10.022], [10.386, -0.012, 14.063], [8.545, 7.534, 8.118], [7.47, 5.068, 21.567], [9.251, 3.677, 19.555], [2.218, 6.187, 21.864], [2.133, 6.398, 19.638], [9.625, 1.196, 14.905], [9.22, 0.935, 21.865], [7.321, 9.275, 18.202], [7.467, 7.594, 21.375], [9.256, 8.878, 19.688], [3.968, 3.603, 22.964], [3.96, 2.346, 21.38], [5.718, 7.559, 23.326], [2.217, 0.938, 21.865], [5.668, 3.702, 19.223], [5.72, 6.185, 21.858], [3.967, 8.852, 22.962], [2.22, 4.753, 23.393], [9.2, 1.169, 19.796], [0.495, 1.035, 17.913], [0.465, 7.593, 21.377], [7.558, 7.598, 19.258], [2.256, -0.155, 18.119], [3.938, 2.592, 19.13], [5.721, 4.751, 23.387], [0.466, 2.344, 21.382], [3.794, 3.813, 17.319], [5.722, -0.034, 17.665], [5.719, 0.936, 21.863], [9.219, 2.308, 23.335], [2.216, 7.56, 23.333], [5.718, 10.0, 23.39], [2.219, 10.002, 23.391], [3.968, -0.179, 21.571], [7.468, 2.343, 21.379], [2.505, 9.056, 16.463], [0.871, 8.002, 16.079], [7.401, 2.577, 19.268], [0.513, 2.586, 19.23], [4.041, 7.488, 15.712], [0.221, 9.094, 17.678], [5.893, 3.664, 15.77], [0.468, 8.849, 22.962], [7.469, 8.848, 22.96], [9.219, 9.998, 23.392], [4.202, 8.615, 14.005], [3.787, 1.2, 17.521], [5.466, 6.179, 15.363], [9.186, -0.146, 18.341], [9.259, 6.339, 19.715], [7.469, -0.181, 21.573], [3.829, 7.665, 19.328], [9.218, 5.023, 18.046], [9.217, 7.557, 23.33], [0.406, 7.724, 19.303], [7.684, 1.182, 17.727], [7.47, 3.602, 22.96], [5.743, 1.165, 19.561], [9.217, 4.751, 23.389], [5.715, 6.815, 19.708], [0.469, 3.6, 22.966], [7.693, 3.785, 17.614], [5.717, 2.311, 23.331], [8.694, 4.22, 14.898], [0.469, -0.183, 21.572], [0.47, 5.066, 21.573], [2.217, 2.31, 23.337], [9.22, 6.184, 21.86], [3.96, 7.596, 21.377], [5.886, 0.855, 15.798], [3.967, 5.07, 21.572], [1.45, 0.357, 13.848], [2.05, 8.891, 19.468], [6.052, 9.607, 14.418], [6.357, 4.766, 13.931], [2.19, 6.57, 15.644], [10.23, 9.054, 14.858], [10.441, 3.18, 14.408], [2.154, 5.158, 17.689], [4.29, 9.443, 18.657], [3.986, 6.582, 17.646], [2.216, 3.665, 19.34], [4.378, 3.92, 13.579], [7.686, 2.39, 15.763], [5.45, 2.559, 11.513], [4.969, 0.662, 13.216], [2.99, 9.891, 12.668], [5.774, 5.076, 17.378], [6.958, 2.491, 13.574], [4.108, 2.556, 15.494], [0.327, 3.871, 17.506], [2.306, 1.164, 19.737], [0.263, 6.566, 17.542]]}, "run_times": ["melt and quench of 2 cells with the learned potential PET-MAD, 64 runs (164 atoms): 2,868 to 4,470 s each on 4 vCPUs (AMD EPYC, Intel Xeon).", "r²SCAN relaxation in VASP, 128 runs (164 atoms): 917 to 5,126 s each on 16 vCPUs (AMD EPYC, Intel Xeon).", "HSE06 single point in VASP, 4 runs (164 atoms): 1,371 to 2,022 s each on 16 vCPUs (AMD EPYC, Intel Xeon)."]}